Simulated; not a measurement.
{"formula": "C18H14N2O2S2", "space_group": "P2_1/c", "property": "effective masses", "method": {"name": "r²SCAN+rVV10 without spin–orbit coupling or phonons, as the bare bands' conductivity masses, averaged over each edge's carriers at 300 K", "program": "The DFT code and BoltzTraP2 26.3.1"}, "notes": ["A carrier's mass is the harmonic mean over directions.", "The distance to the next band is the least at one k-point, among the states within 0.1 eV of the edge.", "A density-of-states mass gives the effective density of states at 300 K, and can lie under the conductivity mass where a band isn't parabolic.", "Values are capped at 50 mₑ. A heavier mass is only rough, and the interpolation's noise can make it far too light.", "Coordinates of k are in the reciprocal axes of the conventional cell.", "The remaining notes are on the crystal's structure and ground state.", "In a crystal of molecules, the gap in r²SCAN+rVV10 was typically 35 to 45% narrower than by G₀W₀ in our tests."], "structure": {"cell": {"a": 3.829, "b": 10.384, "c": 18.429, "beta": 92.42}, "sites": [["C", "4e", 0.0629, 0.1277, 0.264], ["C", "4e", 0.0753, 0.5593, 0.9931], ["C", "4e", 0.1031, 0.0165, 0.3833], ["C", "4e", 0.1187, 0.1322, 0.1903], ["C", "4e", 0.1749, 0.0236, 0.3069], ["C", "4e", 0.2358, 0.1289, 0.0419], ["C", "4e", 0.2919, 0.0301, 0.158], ["C", "4e", 0.3545, 0.577, 0.7737], ["C", "4e", 0.4114, 0.574, 0.7004], ["H", "4e", -0.048, 0.1378, 0.0435], ["H", "4e", 0.023, 0.2135, 0.1584], ["H", "4e", 0.079, 0.7064, 0.2122], ["H", "4e", 0.3096, 0.105, 0.9872], ["H", "4e", 0.3585, 0.2195, 0.0596], ["H", "4e", 0.4507, 0.6572, 0.8065], ["H", "4e", 0.4462, 0.1506, 0.8253], ["O", "4e", 0.3575, 0.0243, 0.0867], ["N", "4e", 0.1742, 0.5838, 0.9252], ["S", "4e", 0.0928, 0.6474, 0.0725]], "relaxed_in": "r²SCAN+rVV10", "starting_structure": "a measured one from the Crystallography Open Database"}, "values": {"electron_mass_mₑ": 8.8, "electron_masses_by_direction_mₑ": {"at 3° from a": 3.7, "at 3° from the normal to the ab plane": 18, "along b": "over 50"}, "electron_density_of_states_mass_mₑ": 7.9, "effective_density_of_conduction_states_at_300_K_per_cm3": 5.6e+20, "conduction_bottom_at": "near k = (0, 0, 0.33)", "distance_to_the_next_conduction_band_eV": 0.0, "hole_mass_mₑ": 8.7, "hole_masses_by_direction_mₑ": {"at 9° from a": 3.9, "at 9° from the normal to the ab plane": 12, "along b": "over 50"}, "hole_density_of_states_mass_mₑ": 8.6, "effective_density_of_valence_states_at_300_K_per_cm3": 6.3e+20, "valence_top_at": "near k = (0, 0, 0.33)", "distance_to_the_next_valence_band_eV": 0.0}, "ground_state": {"method": "r²SCAN+rVV10", "program": "dft", "energy_above_hull_meV_per_atom": 234, "magnetic_order": "none"}, "notes_on_the_results": {"notes": ["Electrons, whose edge lies at a point near k = (0, 0, 0.33): 3.72 mₑ at 3° from a, 17.6 at 3° from the normal to the ab plane and 64 along b, with a harmonic mean of 8.78. Their density-of-states mass, with all bands and valleys, is 7.90 mₑ. At the edge's own wavevector, the next band lies 0.04 eV higher. Among the states within 0.1 eV of the edge, that vertical distance falls to zero.", "Holes, whose edge lies at a point near k = (0, 0, 0.33): 3.86 mₑ at 9° from a, 12.3 at 9° from the normal to the ab plane and 160 along b, with a harmonic mean of 8.65. Their density-of-states mass, with all bands and valleys, is 8.58 mₑ. At the edge's own wavevector, the next band lies 0.01 eV lower. Among the states within 0.1 eV of the edge, that vertical distance falls to zero.", "The remaining notes are on the crystal's structure and ground state.", "Its volume ends 7% smaller than in the measured structure from which it began. The calculation leaves out thermal and zero-point expansion."], "on_the_method": {"known_error": "We have no test on crystals of molecules or on bands as narrow as its electrons' and holes', whose masses depend strongly on the functional, and whose real carriers often hop as small polarons."}}, "run_times": {"this_property": ["r²SCAN+rVV10 single point with band energies, 6 runs (76 atoms, 16 k-points): from 15 s (bands at 2 k-points) to 93 s (bands at 320 k-points) on 16 vCPUs, summing to 4.7 min.", "BoltzTraP2, band interpolation and Boltzmann transport (76 atoms, 4 bands, 105 irreducible k-points): 2 s on 4 vCPUs (AMD EPYC).", "Together these used 75 vCPU-minutes."]}}